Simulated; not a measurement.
{"title": "Electromigration barriers: the Al vacancy on NiAl(211)", "crystal": {"formula": "NiAl", "structure": "CsCl type", "space group": "Pm-3m (221)", "r²SCAN conventional cell's edges in Å, and its angles": [2.864, 2.864, 2.864, 90.0, 90.0, 90.0]}, "face": "An ideal cut, bare and relaxed, with no search for a reconstruction or segregation. It has Al and Ni outermost.", "method": "Plane-wave PAW DFT, in a periodic slab of 96 atoms, 8.1 Å thick, with its lowest layers held, about 15 Å of vacuum and a dipole correction, at the perfect crystal's lattice at 0 K, with no spin–orbit coupling or zero-point energy. The learned potential PET-MAD proposed the starting structures, and gives none of the values. Structures and vibrations are r²SCAN's, without spin, with 0.25 eV of Gaussian smearing and k-points about 0.26 Å⁻¹ apart. Energies are single points on an interpolated mesh that is twice as fine, extrapolated from 0.15 eV of smearing to none, each with a search for lower electronic and magnetic states at 0.32 Å⁻¹. PBEsol and RPBE take those structures, scaled to their own volumes of the crystal. The smooth cutoff's middle is 480 eV in r²SCAN and 360 eV in the others. The vibrations of form 2 and form 3 were run separately, in 18 minutes on an H100, and aren't among its listed runs.", "lab_check": "This method missed its lab check. The main method differed from 11 measured barriers of a metal's own adatom, on faces of Al, Cu, Ir, Rh and W, by 22% on average (9 too high), and gave no value for 1 more. Our limit for passing is 20%. Vacancies, formation energies and compounds' faces are unchecked.", "our_tests": "In r²SCAN, on pure metals, larger slabs moved 47 defects' easiest barriers on average by 5% of their mean size (0.29 eV at most, and 8 by over 10%), their formation energies by 10% (0.22 eV, and 22), and 39 activation energies by 4% (0.28 eV, and 7). Denser k-points moved barriers and activation energies by under 1% on average, and δD's prefactor by up to twofold. Compounds' faces weren't tested so. A search can miss a lower form or route. ", "about": "As this defect travels it carries 1 Al atom the other way. A migration barrier is the highest saddle of the lowest route found on which the defect advances without end, over the lowest form that has the same atoms, which needn't lie on that route. How much it carries depends on its number too, so the activation energy adds its formation energy, with atoms taken from or given to the bulk. That is an effective energy at 300 °C, with the chemical potentials that the bulk's single defects set at the exact composition. δD is its number per area in equilibrium, with its vibrations' entropy, times its diffusion coefficient and an atom's volume, on a terrace with no steps or thermal expansion. Neither δD nor the activation energy is given where it forms for under 0.15 eV in this slab, since a face with so cheap a defect wouldn't stay as it was cut. Rates are from classical harmonic transition-state theory, with the forms in equilibrium with each other, and are poor for barriers under about 0.15 eV. All methods use r²SCAN's vibrations of all the free atoms, in which any mode under 0.7 THz counts as that, but for a saddle's unstable one. Diffusion is that of a walk on the listed hops. A hop with no prefactor of its own takes that of r²SCAN's limiting one, and a form with no vibrations of its own takes the entropy of r²SCAN's lowest. The walk's count of parallel paths can be threefold off. The temperatures stand for a working chip, an accelerated test and the hottest step in making its wiring, at zero pressure. The current's force isn't calculated here. Lengths are in Å, volumes in Å³, charges in e and moments in μB. Bader charges are rough, and are left out where the program found their basins unstable.", "search": {"about": "The potential tried hops of near atoms of either element into an empty site, and of two in a chain where one alone fell back. The defect had to stay within about 5 Å across, with at most three further misplaced atoms or empty sites, and no deeper than 1.6 Å. That width left out its displaced neighbours. A second search, from another seed, went on from the first. It sought no saddle over 7 eV. r²SCAN screened the likely hops by single points, and refined the lowest routes by climbing-image elastic bands.", "on the potential": {"forms": 30, "elastic bands": 185}, "in r²SCAN": {"single points": 30, "relaxations": 7, "elastic bands": 6}}, "effective formation energy of its lowest form, eV": {"RPBE": 0.5}, "supercell": [[12.1499, 0.0, 0.0], [0.0, 9.9204, 0.0], [0.0, 0.0, 23.0]], "top layers of the clean face, in r²SCAN": {"Al": {"mean Bader charge": 1.58}, "Ni": {"mean Bader charge": -1.74}}, "forms, with energies over each method's lowest": [{"form": 1, "energy, eV": {"r²SCAN": 0.0, "PBEsol": 0.0, "RPBE": 0.0}, "in r²SCAN": {"parts": [{"part": "Al vacancy", "site's depth under the top": 0.0, "neighbours": {"Ni": "1 at 2.33, 1 at 2.47, 2 at 2.50, 1 at 2.67", "Al": "2 at 2.74, 1 at 2.83"}, "neighbours in the perfect cell": {"Ni": "1 at 2.44, 1 at 2.45, 2 at 2.46, 1 at 2.53", "Al": "2 at 2.78, 1 at 2.86"}, "neighbours' mean Bader charges": {"Ni": -1.52, "Al": 1.79}}], "structure": {"elements, in order": "Al18Ni18Al29Ni30", "positions": [[2.025, 0.8267, 6.5], [0.0, 2.4801, 7.6691], [2.025, 4.1335, 8.8383], [2.025, 5.7869, 6.5], [0.0, 7.4403, 7.6691], [2.025, 9.0937, 8.8383], [6.075, 0.8267, 6.5], [4.05, 2.4801, 7.6691], [6.075, 4.1335, 8.8383], [6.075, 5.7869, 6.5], [4.05, 7.4403, 7.6691], [6.075, 9.0937, 8.8383], [10.1249, 0.8267, 6.5], [8.0999, 2.4801, 7.6691], [10.1249, 4.1335, 8.8383], [10.1249, 5.7869, 6.5], [8.0999, 7.4403, 7.6691], [10.1249, 9.0937, 8.8383], [2.025, 3.3068, 6.5], [0.0, 0.0, 7.6691], [2.025, 1.6534, 8.8382], [2.025, 8.267, 6.5], [0.0, 4.9602, 7.6691], [2.025, 6.6136, 8.8382], [6.075, 3.3068, 6.5], [4.05, 0.0, 7.6691], [6.075, 1.6534, 8.8382], [6.075, 8.267, 6.5], [4.05, 4.9602, 7.6691], [6.075, 6.6136, 8.8382], [10.1249, 3.3068, 6.5], [8.0999, 0.0, 7.6691], [10.1249, 1.6534, 8.8382], [10.1249, 8.267, 6.5], [8.0999, 4.9602, 7.6691], [10.1249, 6.6136, 8.8382], [0.0002, 0.8167, 10.0112], [2.0165, 2.4835, 11.1896], [-0.0002, 4.1014, 12.3057], [1.9886, 0.8598, 13.6168], [0.0, 5.763, 9.9758], [2.0256, 7.4501, 11.1843], [0.0, 9.0824, 12.2642], [2.0291, 5.7886, 13.6108], [-0.0004, 7.3692, 14.6076], [4.0509, 0.8003, 9.9759], [6.0749, 2.4938, 11.1819], [4.0414, 4.1096, 12.2793], [6.0743, 0.8368, 13.6424], [4.0298, 2.4672, 14.5988], [4.0494, 5.7592, 9.9789], [6.0749, 7.4536, 11.1904], [4.0505, 9.0735, 12.281], [6.0751, 5.7946, 13.6234], [4.0445, 7.4234, 14.6013], [8.0989, 0.8002, 9.9757], [10.1333, 2.4829, 11.1893], [8.1085, 4.1092, 12.2792], [10.1605, 0.8592, 13.6155], [8.1196, 2.4666, 14.5991], [8.1004, 5.7591, 9.9787], [10.1241, 7.4496, 11.1839], [8.0995, 9.0729, 12.2805], [10.1212, 5.7877, 13.6099], [8.1056, 7.4229, 14.601], [-0.0002, 3.2739, 9.9975], [2.0307, 0.0303, 11.1868], [-0.0002, 1.6738, 12.4216], [2.0402, 3.3383, 13.4686], [-0.0015, 9.7206, 14.4359], [-0.0001, 8.2427, 9.981], [2.0163, 4.9866, 11.18], [-0.0001, 6.6035, 12.2849], [2.0271, 8.2924, 13.5167], [0.0004, 4.9314, 14.4602], [4.0453, 3.2712, 9.9863], [6.0751, 0.034, 11.1938], [4.06, 1.6283, 12.2965], [6.0749, 3.3341, 13.5101], [4.0188, 9.8587, 14.457], [4.0517, 8.2305, 9.9884], [6.0749, 4.99, 11.1916], [4.0516, 6.5936, 12.2997], [6.0749, 8.3082, 13.5301], [4.0444, 4.8924, 14.459], [8.1044, 3.2714, 9.9861], [10.119, 0.029, 11.1856], [8.0901, 1.6281, 12.2965], [10.1094, 3.3376, 13.4675], [8.1297, 9.859, 14.4556], [8.0975, 8.2302, 9.9882], [10.1336, 4.9862, 11.1792], [8.0982, 6.593, 12.2995], [10.1225, 8.2917, 13.5159], [8.1059, 4.892, 14.4583]]}}}, {"form": 2, "energy, eV": {"r²SCAN": 0.15, "PBEsol": 0.04, "RPBE": 0.33}, "in r²SCAN": {"parts": [{"part": "Ni vacancy", "site's depth under the top": 0.1}, {"part": "Ni on Al's site", "site's depth under the top": 1.0}], "the parts' distances from each other, from an antisite's lattice site": [4.61], "its vibrations' entropy over form 1's, in k": 0.7, "its share of these defects at 300 °C": 0.16}}, {"form": 3, "energy, eV": {"r²SCAN": 0.18, "PBEsol": 0.06, "RPBE": 0.31}, "in r²SCAN": {"parts": [{"part": "Ni vacancy", "site's depth under the top": 0.1}, {"part": "Ni on Al's site", "site's depth under the top": 1.0}], "the parts' distances from each other, from an antisite's lattice site": [2.37], "its vibrations' entropy over form 1's, in k": 1.1, "its share of these defects at 300 °C": 0.12}}, {"form": 4, "energy, eV": {"r²SCAN": 0.53, "PBEsol": 0.43, "RPBE": 0.58}, "in r²SCAN": {"parts": [{"part": "Al vacancy", "site's depth under the top": 0.0}, {"part": "Al on Ni's site", "site's depth under the top": 0.1}, {"part": "Ni on Al's site", "site's depth under the top": 1.0}], "the parts' distances from each other, from an antisite's lattice site": [2.44, 4.03, 2.37]}}, {"form": 5, "energy, eV": {"r²SCAN": 0.63, "PBEsol": 0.48, "RPBE": 0.68}, "in r²SCAN": {"parts": [{"part": "Al vacancy", "site's depth under the top": 0.0}, {"part": "Ni vacancy", "site's depth under the top": 0.1}, {"part": "Ni on Al's site", "site's depth under the top": 1.0}, {"part": "Al adatom", "height over the top": 0.68, "straight beneath": "Ni, 4.1 down", "neighbours": {"Ni": "1 at 2.24, 1 at 2.37, 1 at 2.41"}}], "the parts' distances from each other, from an antisite's lattice site": [2.44, 4.03, 2.91, 2.37, 1.92, 2.02]}}], "hops, with energies likewise": [{"hop": 1, "from form": 5, "to form": 4, "moves": ["Al goes 1.57 Å, from off the sites to Ni's site"], "saddle, eV": {"r²SCAN": 0.69, "PBEsol": 0.53, "RPBE": 0.71}}, {"hop": 2, "from form": 3, "to form": 4, "moves": ["Al goes 2.14 Å, from Al's site to Ni's site"], "saddle, eV": {"r²SCAN": 0.76, "PBEsol": 0.6, "RPBE": 0.81}}, {"hop": 3, "from form": 3, "to form": 3, "moves": ["Ni goes 2.26 Å, from Ni's site to Al's site", "Ni goes 2.26 Å, from Al's site to Ni's site"], "saddle, eV": {"r²SCAN": 1.01, "PBEsol": 0.91, "RPBE": 1.06}}, {"hop": 4, "from form": 1, "to form": 3, "moves": ["Al goes 2.52 Å, from Al's site to Al's site", "Ni goes 2.32 Å, from Ni's site to Al's site"], "saddle, eV": {"r²SCAN": 1.31, "PBEsol": 1.18, "RPBE": 1.24}, "r²SCAN Vineyard prefactor from form 1, THz": 52.0}, {"hop": 5, "from form": 5, "to form": 1, "moves": ["Ni goes 2.45 Å, from Al's site to Ni's site", "Al goes 2.02 Å, from off the sites to Al's site"], "saddle, eV": {"r²SCAN": 1.86, "PBEsol": 1.79, "RPBE": 1.72}, "r²SCAN Vineyard prefactor from form 1, THz": 37.0}], "directions": {"along [01-1]": {"the hops in one period of r²SCAN's route, each in some orientation and sense": [4, 3, 4], "limiting hop": {"r²SCAN": 4, "PBEsol": 4, "RPBE": 4}, "migration barrier, eV": {"r²SCAN": 1.31, "PBEsol": 1.18, "RPBE": 1.24, "spread": "0.13 eV, or 11% of their mean size"}, "activation energy, with its formation, eV": {"r²SCAN": 1.98, "PBEsol": 1.92, "RPBE": 1.75, "spread": "0.24 eV, or 13% of their mean size"}, "rates": {"r²SCAN unstable mode, i THz": 2.8, "r²SCAN Vineyard prefactor from form 1, in the fixed cell, THz": 52.0, "log10 of the passages over one such saddle each way, per second, over the number of defects in the lowest form": {"100 °C": {"r²SCAN": -4.0, "PBEsol": -2.2, "RPBE": -3.1, "spread": 1.8}, "300 °C": {"r²SCAN": 2.2, "PBEsol": 3.3, "RPBE": 2.8, "spread": 1.1}, "400 °C": {"r²SCAN": 3.9, "PBEsol": 4.9, "RPBE": 4.4, "spread": 1.0}}}, "log10 of the defect's own diffusion coefficient at 300 °C, in cm²/s": {"r²SCAN": -13.0, "PBEsol": -12.4, "RPBE": -12.3}, "log10 of δD, in cm³/s": {"100 °C": {"r²SCAN": -36.4, "PBEsol": -35.6, "RPBE": -33.2, "spread": 3.2}, "300 °C": {"r²SCAN": -27.1, "PBEsol": -26.6, "RPBE": -25.0, "spread": 2.1}, "400 °C": {"r²SCAN": -24.5, "PBEsol": -24.1, "RPBE": -22.7, "spread": 1.8}}, "limiting saddle, in r²SCAN": {"moving atoms": [{"element": "Al", "off the straight line": 0.43, "neighbours": {"Ni": "1 at 2.26, 1 at 2.30, 2 at 2.46", "Al": "1 at 2.89"}, "Bader charge": 1.4}, {"element": "Ni", "off the straight line": 0.18, "neighbours": {"Al": "1 at 2.40, 1 at 2.43, 1 at 2.45, 1 at 2.80, 1 at 2.95", "Ni": "1 at 2.40, 1 at 2.54, 1 at 2.97"}, "Bader charge": -0.99}], "structure": {"elements, in order": "Al18Ni18Al29Ni30", "positions": [[2.025, 0.8267, 6.5], [0.0, 2.4801, 7.6691], [2.025, 4.1335, 8.8383], [2.025, 5.7869, 6.5], [0.0, 7.4403, 7.6691], [2.025, 9.0937, 8.8383], [6.075, 0.8267, 6.5], [4.05, 2.4801, 7.6691], [6.075, 4.1335, 8.8383], [6.075, 5.7869, 6.5], [4.05, 7.4403, 7.6691], [6.075, 9.0937, 8.8383], [10.1249, 0.8267, 6.5], [8.0999, 2.4801, 7.6691], [10.1249, 4.1335, 8.8383], [10.1249, 5.7869, 6.5], [8.0999, 7.4403, 7.6691], [10.1249, 9.0937, 8.8383], [2.025, 3.3068, 6.5], [0.0, 0.0, 7.6691], [2.025, 1.6534, 8.8382], [2.025, 8.267, 6.5], [0.0, 4.9602, 7.6691], [2.025, 6.6136, 8.8382], [6.075, 3.3068, 6.5], [4.05, 0.0, 7.6691], [6.075, 1.6534, 8.8382], [6.075, 8.267, 6.5], [4.05, 4.9602, 7.6691], [6.075, 6.6136, 8.8382], [10.1249, 3.3068, 6.5], [8.0999, 0.0, 7.6691], [10.1249, 1.6534, 8.8382], [10.1249, 8.267, 6.5], [8.0999, 4.9602, 7.6691], [10.1249, 6.6136, 8.8382], [0.0096, 0.8079, 10.0022], [2.0062, 2.4857, 11.1929], [-0.0227, 4.1003, 12.2786], [1.1225, 1.7944, 14.5495], [-0.0037, 5.7553, 9.9705], [2.0279, 7.4569, 11.1559], [-0.0245, 9.0807, 12.2303], [2.0261, 5.8524, 13.5808], [-0.0249, 7.2806, 14.6276], [4.0472, 0.7972, 9.9847], [6.0713, 2.4801, 11.1979], [4.0815, 4.1514, 12.2533], [5.9116, 0.7752, 13.6933], [3.9149, 2.5364, 14.5641], [4.0574, 5.7655, 9.9764], [6.093, 7.4436, 11.1766], [4.052, 9.1132, 12.3063], [6.0858, 5.7934, 13.6217], [4.0018, 7.6278, 14.5325], [8.0932, 0.7978, 9.9771], [10.1181, 2.4735, 11.1961], [8.0975, 4.0789, 12.301], [10.1946, 0.7916, 13.6968], [8.0702, 2.4137, 14.6007], [8.105, 5.753, 9.976], [10.1245, 7.4431, 11.1754], [8.1224, 9.048, 12.2688], [10.1385, 5.7243, 13.6502], [8.1145, 7.4085, 14.5959], [-0.0142, 3.2686, 9.9847], [2.0283, 0.0469, 11.2439], [-0.0298, 1.6491, 12.3809], [2.0553, 3.507, 13.4013], [0.1358, 9.6425, 14.4219], [-0.0029, 8.2355, 9.9654], [2.0221, 5.0022, 11.168], [-0.0157, 6.5989, 12.2712], [1.9298, 8.226, 13.4437], [0.0637, 4.8237, 14.4615], [4.0471, 3.2626, 9.9856], [6.0838, 0.0227, 11.2118], [4.0411, 1.6774, 12.2752], [6.0313, 3.3013, 13.5542], [3.0364, 10.2307, 14.1693], [4.0581, 8.2402, 10.0021], [6.0985, 4.9803, 11.1855], [4.0814, 6.6345, 12.3004], [6.1092, 8.269, 13.4756], [4.0389, 4.9742, 14.4371], [8.0955, 3.2683, 9.9967], [10.1128, 0.0285, 11.1803], [8.0839, 1.596, 12.3092], [10.0968, 3.2765, 13.4901], [8.0558, 9.8429, 14.4224], [8.1038, 8.2263, 9.9761], [10.1221, 4.9847, 11.1947], [8.1348, 6.5601, 12.3004], [10.1501, 8.2573, 13.5196], [8.0963, 4.854, 14.4758]]}}}, "across [01-1]": {"the hops in one period of r²SCAN's route, each in some orientation and sense": [5, 4, 2, 1], "limiting hop": {"r²SCAN": 5, "PBEsol": 5, "RPBE": 5}, "migration barrier, eV": {"r²SCAN": 1.86, "PBEsol": 1.79, "RPBE": 1.72, "spread": "0.13 eV, or 7% of their mean size"}, "activation energy, with its formation, eV": {"r²SCAN": 2.53, "PBEsol": 2.53, "RPBE": 2.23, "spread": "0.30 eV, or 13% of their mean size"}, "rates": {"r²SCAN unstable mode, i THz": 2.1, "r²SCAN Vineyard prefactor from form 1, in the fixed cell, THz": 37.0, "log10 of the passages over one such saddle each way, per second, over the number of defects in the lowest form": {"100 °C": {"r²SCAN": -11.5, "PBEsol": -10.6, "RPBE": -9.7, "spread": 1.8}, "300 °C": {"r²SCAN": -2.8, "PBEsol": -2.1, "RPBE": -1.6, "spread": 1.2}, "400 °C": {"r²SCAN": -0.3, "PBEsol": 0.2, "RPBE": 0.7, "spread": 1.0}}}, "log10 of the defect's own diffusion coefficient at 300 °C, in cm²/s": {"r²SCAN": -17.2, "PBEsol": -17.1, "RPBE": -15.9}, "log10 of δD, in cm³/s": {"100 °C": {"r²SCAN": -43.2, "PBEsol": -43.2, "RPBE": -39.1, "spread": 4.1}, "300 °C": {"r²SCAN": -31.3, "PBEsol": -31.3, "RPBE": -28.6, "spread": 2.7}, "400 °C": {"r²SCAN": -28.0, "PBEsol": -28.0, "RPBE": -25.7, "spread": 2.3}}, "limiting saddle, in r²SCAN": {"moving atoms": [{"element": "Ni", "off the straight line": 0.17, "neighbours": {"Al": "1 at 2.20, 1 at 2.28, 1 at 2.31, 1 at 2.66", "Ni": "1 at 2.30, 1 at 2.57"}, "Bader charge": -1.65}, {"element": "Al", "neighbours": {"Ni": "1 at 2.20, 1 at 2.22, 1 at 2.55"}, "Bader charge": 1.24}], "structure": {"elements, in order": "Al18Ni18Al29Ni30", "positions": [[2.025, 0.8267, 6.5], [0.0, 2.4801, 7.6691], [2.025, 4.1335, 8.8383], [2.025, 5.7869, 6.5], [0.0, 7.4403, 7.6691], [2.025, 9.0937, 8.8383], [6.075, 0.8267, 6.5], [4.05, 2.4801, 7.6691], [6.075, 4.1335, 8.8383], [6.075, 5.7869, 6.5], [4.05, 7.4403, 7.6691], [6.075, 9.0937, 8.8383], [10.1249, 0.8267, 6.5], [8.0999, 2.4801, 7.6691], [10.1249, 4.1335, 8.8383], [10.1249, 5.7869, 6.5], [8.0999, 7.4403, 7.6691], [10.1249, 9.0937, 8.8383], [2.025, 3.3068, 6.5], [0.0, 0.0, 7.6691], [2.025, 1.6534, 8.8382], [2.025, 8.267, 6.5], [0.0, 4.9602, 7.6691], [2.025, 6.6136, 8.8382], [6.075, 3.3068, 6.5], [4.05, 0.0, 7.6691], [6.075, 1.6534, 8.8382], [6.075, 8.267, 6.5], [4.05, 4.9602, 7.6691], [6.075, 6.6136, 8.8382], [10.1249, 3.3068, 6.5], [8.0999, 0.0, 7.6691], [10.1249, 1.6534, 8.8382], [10.1249, 8.267, 6.5], [8.0999, 4.9602, 7.6691], [10.1249, 6.6136, 8.8382], [0.0021, 0.8182, 10.0019], [2.0201, 2.4897, 11.1944], [-0.0245, 4.0561, 12.3638], [2.0222, 0.8471, 13.5988], [0.014, 5.7544, 9.968], [2.0457, 7.4384, 11.2023], [0.0142, 9.1125, 12.2524], [2.3266, 4.973, 15.4362], [0.0402, 7.5554, 14.6389], [4.0508, 0.7978, 9.9784], [6.0659, 2.4787, 11.173], [4.0459, 4.1164, 12.3114], [6.0798, 0.8063, 13.6487], [4.0899, 2.4191, 14.6336], [4.0251, 5.7504, 9.9963], [6.0881, 7.4387, 11.1937], [4.0543, 9.0481, 12.2968], [6.1927, 5.8088, 13.5617], [3.9944, 7.2839, 14.63], [8.0911, 0.795, 9.9743], [10.1241, 2.4774, 11.1698], [8.1104, 4.105, 12.2445], [10.133, 0.858, 13.5794], [8.1111, 2.4604, 14.6049], [8.1069, 5.7565, 9.9727], [10.1148, 7.4715, 11.1507], [8.0969, 9.0637, 12.2842], [10.3224, 5.7507, 13.6594], [8.1803, 7.3938, 14.5923], [0.001, 3.2798, 10.0142], [2.0452, 0.0279, 11.1827], [-0.0039, 1.6619, 12.3848], [0.8119, 5.5257, 13.9336], [-0.0033, 9.8509, 14.4061], [0.0081, 8.2423, 9.9716], [1.9895, 5.0007, 11.2981], [-0.0418, 6.7156, 12.1623], [2.0499, 8.2749, 13.5107], [2.1003, 3.3475, 13.488], [4.0431, 3.2718, 9.9962], [6.0651, 0.0168, 11.1981], [4.0553, 1.6235, 12.3128], [6.1129, 3.3095, 13.4757], [4.0335, 9.7966, 14.4778], [4.0588, 8.2272, 9.9952], [6.0706, 4.9768, 11.1643], [4.0929, 6.5658, 12.3234], [6.0787, 8.274, 13.5394], [4.3485, 4.8084, 14.5357], [8.0938, 3.265, 9.9694], [10.1023, 0.0318, 11.1757], [8.0634, 1.6145, 12.2897], [10.0502, 3.3133, 13.4165], [8.1296, 9.8359, 14.4634], [8.0962, 8.231, 9.982], [10.1499, 4.9909, 11.19], [8.1647, 6.5885, 12.2836], [10.1472, 8.2904, 13.4999], [8.2201, 4.8904, 14.4124]]}}}}, "for reference, copper's vacancy on (111), calculated alike": {"migration barrier, eV": {"PBEsol": 0.75, "RPBE": 0.63}, "activation energy, with its formation, eV": {"r²SCAN": 1.61, "PBEsol": 1.68, "RPBE": 1.35}}, "run_times": ["r²SCAN relaxation of the crystal, and its stresses in each functional, in the DFT code (2 atoms): 17 s on 16 vCPUs (AMD EPYC).", "r²SCAN relaxation of the clean face in the DFT code (16 atoms): 13 s on 16 vCPUs (AMD EPYC).", "r²SCAN relaxation, 8 runs (95 to 96 atoms): 55 to 228 s each on 16 vCPUs (Intel Xeon).", "r²SCAN single point, with a search for lower electronic states, in the DFT code, 11 runs (95 to 96 atoms): 431 to 3,840 s each on 16 vCPUs (AMD EPYC, Intel Xeon).", "PBEsol single point, with a search for lower electronic states, in the DFT code, 11 runs (95 to 96 atoms): 172 to 470 s each on 16 vCPUs (AMD EPYC, Intel Xeon).", "RPBE single point, with a search for lower electronic states, in the DFT code, 11 runs (95 to 96 atoms): 160 to 399 s each on 16 vCPUs (AMD EPYC, Intel Xeon).", "r²SCAN vibrations in the DFT code (96 atoms): 1,960 s on 16 vCPUs (Intel Xeon).", "search for forms and paths on a learned potential (95 atoms): 1,229 s on 16 vCPUs (AMD EPYC).", "r²SCAN single points on proposed structures in the DFT code, 6 runs (95 atoms): 11 to 20 s each on one H100.", "r²SCAN climbing-image elastic band in the DFT code, 5 runs (95 atoms): 763 to 1,044 s each on 16 vCPUs (Intel Xeon).", "r²SCAN climbing-image elastic band in the DFT code (95 atoms): 21 s on one H100.", "r²SCAN vibrations, for some of the atoms, in the DFT code, 11 runs (95 atoms): 96 to 140 s each on one H100.", "search for forms and paths on a learned potential (95 atoms): 581 s on 32 vCPUs (Intel Xeon)."]}